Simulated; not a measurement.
{"formula": "BaSrBiNbO6", "space_group": "P222", "property": "electric field gradients and quadrupole couplings", "method": {"name": "r²SCAN", "program": "dft", "known_error": "In our tests on 74 crystals, 83 quadrupole couplings of various elements lay typically 10% from the measured ones, and within 25% four times in five, though small ones can be far off."}, "notes": ["The gradients are for atoms at rest. Vzz is the tensor's principal value of largest size. A coupling is the size of eQVzz/h, for the isotope's tabulated quadrupole moment Q (Stone, IAEA, INDC(NDS)-0833, 2021, and for Bi arXiv:2503.19488). A site's number counts its element's sites in the structure's order. The gradients are calculated with harder PAW data than usual, which can change the gradients at elements other than Bi by about a tenth.", "Spin–orbit coupling is left out, which can move the gradients at and beside Bi. In our tests it moved some heavy elements' by next to nothing, and Bi's in Bi₂Se₃ by over half.", "The remaining notes are on the crystal's structure and ground state.", "With spin–orbit coupling a gap in r²SCAN is usually too narrow, so it needn't be nearer the real one than the gap without."], "caution": "Some of these results are doubtful; see the notes after them.", "structure": {"cell": {"a": 8.496, "b": 8.582, "c": 8.442}, "sites": [["Ba", "1a", 0, 0, 0], ["Ba", "1b", 0.5, 0, 0], ["Ba", "1d", 0, 0, 0.5], ["Ba", "1h", 0.5, 0.5, 0.5], ["Sr", "1c", 0, 0.5, 0], ["Sr", "1e", 0.5, 0.5, 0], ["Sr", "1f", 0.5, 0, 0.5], ["Sr", "1g", 0, 0.5, 0.5], ["Bi", "4u", 0.249, 0.2599, 0.2557], ["Nb", "4u", 0.2497, 0.2561, 0.7507], ["O", "4u", 0.0186, 0.2478, 0.7033], ["O", "4u", 0.2084, 0.2997, 0.9757], ["O", "4u", 0.2312, 0.4909, 0.6994], ["O", "4u", 0.2581, 0.0336, 0.7887], ["O", "4u", 0.2972, 0.216, 0.5177], ["O", "4u", 0.4777, 0.2875, 0.7896]], "relaxed_in": "r²SCAN", "starting_structure": "a calculated one from the Materials Project"}, "values": {"sites": {"Ba1": {"Vzz_1e21_V_per_m2": -9.29, "asymmetry": 0.49, "isotope": "137Ba", "quadrupole_coupling_size_MHz": 53.0, "highest_NQR_line_MHz": 27.5}, "Ba2": {"Vzz_1e21_V_per_m2": 10.5, "asymmetry": 0.4, "isotope": "137Ba", "quadrupole_coupling_size_MHz": 59.7, "highest_NQR_line_MHz": 30.6}, "Ba3": {"Vzz_1e21_V_per_m2": -16.2, "asymmetry": 0.71, "isotope": "137Ba", "quadrupole_coupling_size_MHz": 92.5, "highest_NQR_line_MHz": 49.9}, "Ba4": {"Vzz_1e21_V_per_m2": -7.74, "asymmetry": 0.33, "isotope": "137Ba", "quadrupole_coupling_size_MHz": 44.2, "highest_NQR_line_MHz": 22.5}, "Sr1": {"Vzz_1e21_V_per_m2": 16.2, "asymmetry": 0.13, "isotope": "87Sr", "quadrupole_coupling_size_MHz": 119, "highest_NQR_line_MHz": 19.9}, "Sr2": {"Vzz_1e21_V_per_m2": 11.1, "asymmetry": 0.29, "isotope": "87Sr", "quadrupole_coupling_size_MHz": 81.7, "highest_NQR_line_MHz": 13.5}, "Sr3": {"Vzz_1e21_V_per_m2": 16.2, "asymmetry": 0.16, "isotope": "87Sr", "quadrupole_coupling_size_MHz": 120, "highest_NQR_line_MHz": 19.9}, "Sr4": {"Vzz_1e21_V_per_m2": 6.57, "asymmetry": 0.23, "isotope": "87Sr", "quadrupole_coupling_size_MHz": 48.4, "highest_NQR_line_MHz": 8.04}, "Bi": {"Vzz_1e21_V_per_m2": -14.7, "asymmetry": 0.13, "Vzz_axis": "at 14° to its shortest bond (to O)", "isotope": "209Bi", "quadrupole_coupling_size_MHz": 150, "highest_NQR_line_MHz": 24.9}, "Nb": {"Vzz_1e21_V_per_m2": -1.04, "asymmetry": 0.75, "isotope": "93Nb", "quadrupole_coupling_size_MHz": 8.07, "highest_NQR_line_MHz": 1.28}, "O1": {"Vzz_1e21_V_per_m2": 2.83, "asymmetry": 0.31, "isotope": "17O", "quadrupole_coupling_size_MHz": 1.75, "highest_NQR_line_MHz": 0.517}, "O2": {"Vzz_1e21_V_per_m2": -1.86, "asymmetry": 0.87, "isotope": "17O", "quadrupole_coupling_size_MHz": 1.15, "highest_NQR_line_MHz": 0.31}, "O3": {"Vzz_1e21_V_per_m2": 4.98, "asymmetry": 0.22, "isotope": "17O", "quadrupole_coupling_size_MHz": 3.08, "highest_NQR_line_MHz": 0.916}, "O4": {"Vzz_1e21_V_per_m2": -0.75, "asymmetry": 0.52, "isotope": "17O", "quadrupole_coupling_size_MHz": 0.466, "highest_NQR_line_MHz": 0.133}, "O5": {"Vzz_1e21_V_per_m2": 3.34, "asymmetry": 0.3, "isotope": "17O", "quadrupole_coupling_size_MHz": 2.07, "highest_NQR_line_MHz": 0.61}, "O6": {"Vzz_1e21_V_per_m2": 2.04, "asymmetry": 0.7, "isotope": "17O", "quadrupole_coupling_size_MHz": 1.26, "highest_NQR_line_MHz": 0.351}}}, "ground_state": {"method": "r²SCAN", "program": "dft", "energy_above_hull_meV_per_atom": 51, "magnetic_order": "none"}, "notes_on_the_results": {"notes": ["Among the atoms of Bi, Vzz lies along 4 different directions.", "By Löwdin's projections, Bi's p orbital along the axis of Vzz holds 0.56 electrons, and the two across it 0.53 each on average. These counts move charge from anions to cations, so they compare only between sites with like neighbours, and to about 0.03 electron. In our tests an imbalance of under 0.2 electron followed the gradient poorly.", "Where the asymmetry is near 1, Vzz's sign and axis say little.", "The remaining notes are on the crystal's structure and ground state.", "The ground state's band edges weren't searched for again with spin–orbit coupling, so its gap with that may be too wide.", "Without spin–orbit coupling, a wide gap in r²SCAN of an oxide of Bi is typically within about 10% of the measured edge of absorption."]}, "run_times": {"this_property": ["r²SCAN single point with electric field gradients (40 atoms, 72 k-points, 800 eV cutoff): 62 s on 16 vCPUs (AMD EPYC).", "r²SCAN single point (40 atoms, 72 k-points): 43 s on 16 vCPUs (AMD EPYC).", "Together these used 28 vCPU-minutes."]}}